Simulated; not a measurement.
{"step": "SiBr2Cl2* → SiBr2Cl* + Cl*", "face": "C54-TiSi₂(131)", "about": "Part of a network of reactions for the thermal atomic layer deposition of TiSi2 on itself. The slab was cut from the crystal at rev-vdW-DF2's lattice (a = 4.805, b = 8.267, c = 8.541 Å), and is 7.5 Å thick, with its lowest 50% of atoms held and Si and Ti outermost. In rev-vdW-DF2 its surface energy is 10% above that of the lowest face that was tried, (111), at chemical potentials midway between those of the film's equilibria with its two neighbouring solids. In rev-vdW-DF2's tests of this slab with Cl, CO and an adatom, a finer k-mesh than the energies' moved an energy of adsorption by up to 0.01 eV (0.8%), a wider cell (where the site was the same) by 0.008 eV (0.5%), and more held layers by 0.01 eV (0.7%), where the percentages are of those energies' mean size. By rev-vdW-DF2's static energies this ending would take up more Si even at the film's Si-poor limit, so a lone fragment here binds to a face that would probably be partly covered. The film is taken to be this form of the crystal, though it may grow in another, or be amorphous.", "method": "Plane-wave PAW DFT in our DFT code. rev-vdW-DF2 made the structures and vibrations, from starts that learned potentials proposed, and r²SCAN+rVV10, optB88-vdW and RPBE are single points on those structures. optB88-vdW is close kin to rev-vdW-DF2, so their agreement shows little, and RPBE has no dispersion, so it binds large fragments too weakly. A star marks what is adsorbed. Each fragment is alone in its cell on a clean face, where a film that grows is crowded and rough. Energies are electronic, with no zero-point energy unless they say so. The slab is Ti24Si48, with its lowest 36 atoms held, in a cell of 1.11 nm² by 25 Å, with a dipole correction. Its k-mesh is 2×2 shifted for structures and 3×3 shifted for energies, which are extrapolated from a Gaussian smearing of 0.2 eV. Each energy had a search for lower electronic states. rev-vdW-DF2's also tested for a magnet, and the other methods have spin only where it found one. Wavenumbers are with the slab held still, so by the reduced mass the stretch of a bond to one of its atoms is too low, by up to about half where that atom is much the lighter. Reactants and products are each at their lowest found, and apart, from runs that aren't among those timed here. For a metal complex that any cycle doses, a whole silane, H2, O2, O3 and N2O, that is only among the forms in which it lands from the gas. Free molecules and solids were relaxed in rev-vdW-DF2 too, in cells and meshes of their own, and each method has one cutoff for them and the slab. Atoms count as bonded within 1.22 times the sum of their covalent radii plus 0.1 Å, and hollows of different stacking aren't told apart.", "search": "The learned potential PET-MAD began 18 scans and 40 guesses with the bonds half made, and refined the lowest, which it also tried at 24 other places. Another learned potential climbed from 32 copies of the lowest tops. DFT tried 4 of the lowest paths, and a lower one may exist. Moves between sites and conformers are taken to be faster than the step. One calculator jumped between all these structures, which is the likely cause of any warning on its trajectory's energy.", "known_errors": ["Against 15 barriers of small molecules on Ru, Rh, Ir and NiAl, derived from measurements (three are those of functionals that match molecular beams, one of them RPBE), the mean absolute error was 0.41 eV (46% of the mean size) in rev-vdW-DF2, 0.50 (55%) in r²SCAN+rVV10, 0.35 (39%) in optB88-vdW and 0.16 (18%) in RPBE. On average rev-vdW-DF2 put the 7 from the gas 0.56 eV (77%) too low, the 5 splittings on the surface 0.29 eV (31%) too low and the 3 recombinations 0.28 eV (22%) too high. In rev-vdW-DF2, 29 differences between them of over 0.2 eV (0.87 on average) were 58% off, and 86% had the right sign. So rev-vdW-DF2 missed our pass mark (0.2 eV and 25%, with differences under 50% off and 85% right in sign). RPBE met it. Trends between faces are barely tested. No measured case had a halogen, a precursor or a large ligand, or was on Mo or a silicide.", "A random 162 steps were searched again on PET-MAD alone, about three times as hard and from another seed. In rev-vdW-DF2 its top was over 0.1 eV lower (about 14% of a typical barrier) in 24, and that much higher in 11. Only 10 of the lower ones were converged saddles that lead to the products, and those were at most 0.5 eV lower.", "As a test of the program alone, VASP made r²SCAN+rVV10 single points on the same structures for 1099 steps of smaller fragments without spin. Its barriers differed from our DFT code's by a mean 0.004 eV (0.6% of their mean size), and by at most 0.03."], "outcome": "The top is a saddle that was converged on DFT's forces, with a negative curvature along its mode. DFT relaxations from its two sides gave the structures before and after it. Those could stop at 0.05 eV/Å, so either may be a shelf and no true minimum.", "top_above_the_reactants_eV": {"rev-vdW-DF2": 0.03, "r²SCAN+rVV10": 0.16, "optB88-vdW": 0.01, "RPBE": 0.05, "range": "0.15 eV, of values near zero (0.15 eV without RPBE)"}, "top_above_the_free_molecule_eV": {"rev-vdW-DF2": -0.85, "r²SCAN+rVV10": -0.69, "optB88-vdW": -0.96, "RPBE": 0.23, "range": "1.19 eV, 174% of their mean size (0.27 eV without RPBE)", "signs": "differ, but only by RPBE's"}, "reaction_energy_eV": {"rev-vdW-DF2": -2.77, "r²SCAN+rVV10": -2.71, "optB88-vdW": -2.74, "RPBE": -2.46, "range": "0.31 eV, 12% of their mean size (0.06 eV without RPBE)", "signs": "agree"}, "rates": {"about": "By transition-state theory, at kT/h over the highest in free energy of the top and the two sides, with no tunnelling, diffusion or count of equivalent paths. Where two fragments meet, a constant is per site, and is to be multiplied by both coverages. The adsorbate's atoms vibrate harmonically on a rigid slab, with imaginary modes and those under 50 cm⁻¹ raised to that, which understates the entropy of what is loosely bound.", "°C": [200, 300, 400], "forward": {"rev-vdW-DF2_zero_point_change_to_the_top_eV": -0.03, "rev-vdW-DF2_prefactor_over_the_top_at_300_°C_per_s": "8.5e+12", "log10_rate_constant_per_s": {"rev-vdW-DF2": [12.9, 12.9, 12.9], "r²SCAN+rVV10": [11.5, 11.7, 11.9], "optB88-vdW": [13.0, 13.1, 13.1], "RPBE": [12.7, 12.7, 12.8], "range": [1.5, 1.4, 1.2], "range_without_RPBE": [1.5, 1.4, 1.2]}}, "backward": {"rev-vdW-DF2_zero_point_change_to_the_top_eV": 0.0, "rev-vdW-DF2_prefactor_over_the_top_at_300_°C_per_s": "4.2e+12", "log10_rate_constant_per_s": {"rev-vdW-DF2": [-17.2, -12.0, -8.4], "r²SCAN+rVV10": [-18.0, -12.6, -8.9], "optB88-vdW": [-16.8, -11.6, -8.0], "RPBE": [-14.1, -9.4, -6.2], "range": [3.9, 3.2, 2.7], "range_without_RPBE": [1.2, 1.0, 0.9]}}, "from_the_gas": {"about": "Of an ideal gas that is trapped at every collision, and then either leaves or takes this step, on 15 sites a nm².", "collisions_per_site_and_s_at_10_Pa": [5000.0, 4600.0, 4200.0], "log10_chance_per_collision": {"rev-vdW-DF2": [0.0, 0.0, 0.0], "r²SCAN+rVV10": [0.0, 0.0, 0.0], "optB88-vdW": [0.0, 0.0, 0.0], "RPBE": [-6.6, -6.0, -5.5], "range": [6.6, 6.0, 5.5], "range_without_RPBE": [0.0, 0.0, 0.0]}}}, "in_rev-vdW-DF2": {"apart": {"SiBr2Cl2*": "Cl to 1 Ti (×2)", "Cl*": "Cl to 1 Ti", "SiBr2Cl*": "Si to 1 Si and 2 Ti; Br to 1 Ti (×2)"}, "along_the_path": {"before": {"eV_against_the_top_on_the_structures_mesh": -0.02, "parting_Cl1–Si2_Å": 2.12, "bonded": "Cl to 1 Ti (×2)"}, "top": {"eV_against_the_top_on_the_structures_mesh": 0.0, "parting_Cl1–Si2_Å": 2.22, "bonded": "Cl to 1 Ti (×2)"}, "after": {"eV_against_the_top_on_the_structures_mesh": -1.49, "parting_Cl1–Si2_Å": 3.83, "bonded": "Cl to 1 Ti (×2); Si to 1 Ti; Br to 1 Ti"}}, "at_the_top": {"bonds_to_the_slab_Å": {"Cl1–Ti(s)": [2.51], "Cl3–Ti(s)": [2.52]}, "own_bonds_Å": {"Cl1–Si2": 2.22, "Si2–Cl3": 2.23, "Si2–Br4": 2.23, "Si2–Br5": 2.23}, "bader_charge_e": -0.41, "bader_charges_e": {"Cl1": -0.7, "Si2": 2.17, "Cl3": -0.7, "Br4": -0.59, "Br5": -0.59}, "work_function_eV": {"clean": 4.38, "with_it": 4.35}, "d_band_centre_of_the_bonded_atoms_when_clean_eV": 0.95, "largest_move_of_a_slab_atom_Å": 0.1, "wavenumbers_cm-1": "94i 19 26 31 41 59 63 89 105 112 167 173 354 394 447", "structure_Å": "Cl1 0.00 0.00 2.45; Si2 0.87 1.82 3.38; Cl3 2.80 2.49 2.48; Br4 1.43 1.20 5.46; Br5 -0.64 3.47 3.37; Ti(s) -0.49 -0.30 0.01; Ti(s) 3.09 2.92 0.01"}}, "notes": ["SiBr2Cl2* is taken as it lands from the gas, with no full bond from its Si to the slab. A form with one may be much lower, and may be the one in which it lands on another face.", "In RPBE the reactant lies above the free molecule at this structure, so that method's rates here mean little."], "doubts": ["Some of these results are doubtful; see the notes after them."], "notes_on_the_results": {"doubts": ["On PET-MAD the molecule broke as it landed in 15 of 112 tries, so it probably also has a faster way to split than this one."]}, "run_times": ["a search for a fragment's poses with the learned potential PET-MAD (77 atoms): 534 s on 16 vCPUs (Intel Xeon).", "a search for a step's saddles with the learned potential PET-MAD (77 atoms): 1,807 s on 16 vCPUs (AMD EPYC).", "rev-vdW-DF2 search for a saddle and its ends in our DFT code, with the learned potential PET-MAD choosing the steps, 2 runs (77 atoms): 737 to 2,243 s each on 16 vCPUs (Intel Xeon).", "rev-vdW-DF2 relaxation of a slab in our DFT code (72 atoms): 31 s on 16 vCPUs (AMD EPYC).", "rev-vdW-DF2 single point on a slab in our DFT code, with a search for lower electronic states, 3 runs (72 to 77 atoms): 14 to 479 s each on 16 vCPUs (AMD EPYC).", "r²SCAN+rVV10 single point on a slab in our DFT code, with a search for lower electronic states, 2 runs (72 to 77 atoms): 104 to 204 s each on 16 vCPUs (AMD EPYC, Intel Xeon).", "optB88-vdW single point on a slab in our DFT code, with a search for lower electronic states, 2 runs (72 to 77 atoms): 31 to 37 s each on 16 vCPUs (AMD EPYC).", "RPBE single point on a slab in our DFT code, with a search for lower electronic states, 2 runs (72 to 77 atoms): 40 to 62 s each on 16 vCPUs (Intel Xeon).", "searches for saddles and their ends with a learned potential, and not DFT (77 atoms): 21 s on one shared H100.", "rev-vdW-DF2 force constants of an adsorbate by finite differences in our DFT code (77 atoms): 301 s on 16 vCPUs (AMD EPYC)."]}